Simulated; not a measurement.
{"formula": "LaPd2Zn", "space_group": "R-3m", "property": "optical response and colour of a metal", "method": {"name": "r²SCAN", "program": "dft", "known_error": "In our tests on 21 metals, its reflectance near 633 nm missed the measured one by 4 percentage points in the median, but by 19 to 28 in copper, TiN and AuAl₂, and in an earlier test by 38 in VN."}, "notes": ["The spectrum is that of independent particles, without local fields or spin–orbit coupling. The free electrons' damping isn't calculated, but taken as 0.1 eV. The transitions between bands are smeared by 0.1 eV, and their lifetimes, which would smooth peaks and dips, are left out.", "A reflectance is a flat surface's at normal incidence, and the colour is that of its mirror reflection in daylight. They and ε are means over polarisations. The film is free-standing and has that mean ε, and the sunlight is AM1.5G. The sphere is far smaller than the wavelength, and a value for a range is a mean over photon energy. The dip is the lowest clear local minimum from 390 to 750 nm, and its place is only rough.", "r²SCAN misplaces the f levels of La, so the transitions from or to them are unreliable.", "The lowest plasmon is taken as the first energy at which ε₁ rises through zero with an ε₂ under 2, or under 5 if that zero is sharp. The strongest peak of energy loss can lie far higher. Over 8 eV ε₁ often grazes zero, so the plasmon can be many eV wide, and another zero could have counted. Its energy hasn't been tested against measurement."], "structure": {"cell": {"a": 4.393, "c": 14.719}, "sites": [["La", "3a", 0, 0, 0], ["Pd", "6c", 0, 0, 0.2095], ["Zn", "3b", 0, 0, 0.5]], "relaxed_in": "r²SCAN", "starting_structure": "a calculated one from the Alexandria database"}, "values": {"unscreened_plasma_energy_of_free_electrons_eV": 4.7, "least_unscreened_plasma_energy_over_polarisations_eV": 3.46, "polarisation_of_plasmon_and_onset": "across c", "lowest_plasmon_eV": 8.88, "interband_onset_eV": null, "reflectance_percent": {"450 nm": 46, "550 nm": 43, "633 nm": 54, "650 nm": 57}, "permittivity_at_633_nm": {"ε1": -4.4, "ε2": 11}, "dip_in_reflectance": {"wavelength_nm": 520, "reflectance_percent": 41}, "interband_ε2": {"0.5 eV": 48, "0.75 eV": 51, "1 eV": 33, "1.25 eV": 25, "1.5 eV": 18, "2 eV": 10, "3 eV": 11, "5 eV": 6.2}, "plasmonic_quality_−ε1/ε2_at_633_nm": 0.4, "colour_CIELAB": {"L*": 73, "a*": 9, "b*": -1, "C*": 10}, "sunlight_absorbed_by_an_opaque_piece_percent": 40, "daylight_through_a_10_nm_film_percent": 39, "width_of_hyperbolic_range_eV": 0.0, "absorption_of_a_small_sphere_in_water_um2_per_um3": {"400 to 700 nm": 20, "700 to 1350 nm": 5.3}, "mean_interband_ε2_from_800_to_2500_nm": 34}, "ground_state": {"method": "r²SCAN", "program": "dft", "energy_above_hull_meV_per_atom": 8, "magnetic_order": "none"}, "notes_on_the_results": {"notes": ["The free electrons' plasma energy is 4.70 eV (5.2 across c and 3.5 along c). The plasmon is given for light polarised across c, where the crystal conducts best. That polarisation's ε₁ first rises through zero at 2.33 eV, but with an ε₂ of 10 that is too damped to count as a plasmon. The lowest zero that is sharp, or has little loss, is the plasmon at 8.88 eV.", "Up to 8 eV, the mean ε₂ of the transitions between bands has local peaks of 13 at 2.6 eV and 3.8 at 7.6 eV. For light polarised across c, the ε₂ of the transitions between bands is already over 1 at 0.3 eV, the lowest energy that is looked at, so no onset is given. A clear window, in which it stays under 1 just above the plasmon, is looked for only where the plasmon lies under 5 eV.", "At 633 nm, depending on the polarisation, it reflects 57% across c and 49% along c, a contrast of 8 points.", "Between 0.5 and 5 eV, a small sphere of it in water absorbs with its most prominent peak at 2.16 eV, where its cross-section for each volume is 22 μm² per μm³ and ε is −2.6 + 9.6i for the polarisation that absorbs most. By 5 eV that cross-section has risen further, to 82. The sphere's plasmon needs ε₁ near −3.5 and a small ε₂.", "From 2.56 eV to 3.82 eV, ε₁ is negative for one polarisation and positive for another, and that is the widest of several such stretches. But to count as hyperbolic it has to be larger in size than ε₂ in both, and no such range is 0.05 eV wide. Within that stretch it comes nearest at 3.47 eV, where ε is −4.0 + 9.4i across c and 5.4 + 13i along c."]}, "run_times": {"this_property": ["r²SCAN single point with independent-particle optics (4 atoms, 700 k-points, 175-point k-mesh for the optics, 77 bands, k·p interpolation between the k-points): 38 s on 4 vCPUs (AMD EPYC)."]}}